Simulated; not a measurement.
{"formula": "NaAlSi2O6", "space_group": "C2/c", "property": "electronic permittivity and Born charges", "method": {"name": "HSE06 perturbation theory, with the ions held, on the structure from r²SCAN", "program": "dft", "known_error": "In our tests of HSE06 on 19 crystals without moments, the electronic permittivity was typically 2% from the measured one, and at worst 35% too low."}, "notes": ["The indices and the reflectance, at normal incidence, hold well below the gap and above the vibrations, and the polarisability is by Clausius and Mossotti's relation. A single permittivity is a mean over directions, and the single index and the reflectance follow from the mean electronic permittivity. The principal indices are listed lowest first, and the birefringence is their spread.", "Tensors have x along a and y in the plane of a and b, and a Born tensor is that of the atom at its site's listed position, with a row for each direction of the field. An element's sites are numbered in the structure's order.", "The structure's stability wasn't tested in HSE06.", "The remaining notes are on the crystal's structure and ground state.", "The gap in r²SCAN is typically 20 to 30% too narrow, by our tests."], "caution": "The crystal's structure or ground state is in some doubt; see the notes after the results.", "values": {"electronic_permittivity": 2.69, "refractive_index": 1.64, "principal_refractive_indices": [1.635, 1.64, 1.65], "birefringence": 0.016, "reflectance_below_the_gap": 0.059, "electronic_polarisability_Å3_per_formula_unit": 8.67, "electronic_permittivity_tensor": [[2.68, 0, 0.01], [0, 2.69, 0], [0.01, 0, 2.72]], "born_charges_e": [{"site": "Na", "mean": 1.1, "tensor": [[1.12, 0, 0.01], [0, 1.09, 0], [0, 0, 1.11]]}, {"site": "Al", "mean": 3.15, "tensor": [[3.31, 0, 0.08], [0, 3.14, 0], [0.09, 0, 3.0]]}, {"site": "Si", "mean": 3.29, "tensor": [[3.06, -0.36, -0.05], [-0.14, 3.31, 0.03], [-0.06, 0.05, 3.51]]}, {"site": "O1", "mean": -1.83, "tensor": [[-2.13, 0.33, -0.23], [0.22, -1.53, -0.19], [-0.19, -0.14, -1.84]]}, {"site": "O2", "mean": -1.8, "tensor": [[-1.68, 0.54, -0.04], [0.52, -2.25, 0.05], [-0.06, 0.06, -1.46]]}, {"site": "O3", "mean": -1.79, "tensor": [[-1.46, -0.23, 0.28], [-0.21, -1.65, 0.61], [0.26, 0.7, -2.26]]}]}, "measured": ["Measured: refractive index 1.66 (jadeite, at 589 nm, mean index).", "Measured: refractive index 1.666 (jadeite, approximate mean value, natural mineral).", "Measured: refractive index 1.67 (jadeite, at 589 nm, birefringent, single value).", "Measured: size of the birefringence 0.02 (jadeite, single crystal, at 589 nm).", "Measured: size of the birefringence 0.013 (jadeite, at 589 nm)."], "structure": {"cell": {"a": 9.431, "b": 8.562, "c": 5.228, "beta": 107.63}, "sites": [["Na", "4e", 0, 0.1995, 0.25], ["Al", "4e", 0, 0.5936, 0.25], ["Si", "8f", 0.2093, 0.0936, 0.7716], ["O", "8f", 0.1092, 0.4237, 0.1284], ["O", "8f", 0.1385, 0.2635, 0.7055], ["O", "8f", 0.1463, 0.0075, 0.9935]], "relaxed_in": "r²SCAN", "starting_structure": "a measured one from the Crystallography Open Database"}, "ground_state": {"method": "r²SCAN", "program": "dft", "energy_above_hull_meV_per_atom": 0, "magnetic_order": "none"}, "notes_on_the_results": {"notes": ["The remaining notes are on the crystal's structure and ground state.", "Learned potentials relaxed some other structures of this formula and put them higher, and DFT didn't calculate them, so one may still be lower."]}, "run_times": {"this_property": ["HSE06 single point (20 atoms, 12 k-points): 9 s on 16 vCPUs (AMD EPYC).", "HSE06 DFPT permittivity and Born charges with their ground state (20 atoms, 12 k-points, further k-points of its own for the field's response): 43 s on 16 vCPUs (AMD EPYC).", "Together these used 14 vCPU-minutes."]}}